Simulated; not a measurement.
{"formula": "RuPd2Pt", "space_group": "P4mm", "property": "electric field gradients and quadrupole couplings", "method": {"name": "r²SCAN", "program": "our DFT code", "known_error": "These runs use's own PAW data, which differ from the ground state's."}, "notes": ["The gradients are for atoms at rest. Vzz is the tensor's principal value of largest size. A coupling is the size of eQVzz/h, for the isotope's tabulated quadrupole moment Q (Stone, IAEA, INDC(NDS)-0833, 2021). A site's number counts its element's sites in the structure's order.", "Spin–orbit coupling is left out, which can move the gradients at and beside Pt. In our tests it moved some heavy elements' by next to nothing, and Bi's in Bi₂Se₃ by over half.", "We haven't compared a gradient at Pt with measurement, so the known error doesn't cover it."], "caution": "Some of these results are doubtful; see the notes after them.", "structure": {"cell": {"a": 2.742, "c": 7.778}, "sites": [["Ru", "1a", 0, 0, 0], ["Pd", "1a", 0, 0, 0.5001], ["Pd", "1b", 0.5, 0.5, 0.76], ["Pt", "1b", 0.5, 0.5, 0.2379]], "relaxed_in": "r²SCAN", "starting_structure": "a calculated one from the Alexandria database"}, "values": {"sites": {"Ru": {"Vzz_1e21_V_per_m2": -1.35, "asymmetry": 0.0, "isotope": "101Ru", "quadrupole_coupling_size_MHz": 15.0, "highest_NQR_line_MHz": 4.5}, "Pd1": {"Vzz_1e21_V_per_m2": 1.03, "asymmetry": 0.0, "isotope": "105Pd", "quadrupole_coupling_size_MHz": 16.4, "highest_NQR_line_MHz": 4.92}, "Pd2": {"Vzz_1e21_V_per_m2": 1.94, "asymmetry": 0.0, "isotope": "105Pd", "quadrupole_coupling_size_MHz": 31.0, "highest_NQR_line_MHz": 9.31}, "Pt": {"Vzz_1e21_V_per_m2": -0.98, "asymmetry": 0.0, "Vzz_axis": "along c"}}}, "ground_state": {"method": "r²SCAN", "program": "our DFT code", "energy_above_hull_meV_per_atom": 62, "magnetic_order": "none"}, "notes_on_the_results": {"notes": ["By Löwdin's projections in our DFT code, Pt's d orbitals hold 8.86 electrons, and dxy + dx²−y² − (dxz + dyz)/2 − dz² is −0.02, with z along the axis of Vzz. These counts move charge from anions to cations, so they compare only between sites with like neighbours, and to about 0.03 electron. A positive imbalance makes Vzz more positive, but uneven p orbitals, which aren't counted, often outweigh it.", "The gradient at Pd1, Pd2 and Pt is what is left of large parts that cancel. In our repeats of gradients over 0.3 × 10²¹ V/m² that passed our other checks, our DFT code's and VASP's sizes differed by over a quarter at 3 of 36 sites of Pd.", "At Ru, Pd1 and Pd2, a coarser mesh of k-points may change the gradient by up to a quarter, or by 0.04 × 10²¹ V/m² where it is small."]}, "run_times": {"this_property": ["Our DFT code, r²SCAN single point with electric field gradients (4 atoms, 16,820 k-points): 2.5 min on 4 vCPUs (Intel Xeon).", "Our DFT code, r²SCAN single point with electric field gradients on a coarser k-mesh as a check (4 atoms, 6,776 k-points): 56 s on 4 vCPUs (Intel Xeon).", "Our DFT code, r²SCAN single point (4 atoms, 3,468 k-points): 33 s on 4 vCPUs (Intel Xeon).", "Together these used 16 vCPU-minutes."]}}